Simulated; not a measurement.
{"material": "amorphous SiO₂/largely crystalline HfO₂ with an oxide layer of 50% Ge and 50% Lu, at 10.9×10¹⁴ cations/cm²", "family": "thinner and thicker dipole layers between amorphous silica and largely crystalline hafnia", "design": {"dopant": "Ge", "codopant": "Lu", "share": 50, "cations": 12}, "added_cations_1e14_per_cm2": {"Ge": 5.44, "Lu": 5.44}, "method": "Learned potentials made this structure. NEP89 quenched the two films, and PET-MAD relaxed them, and then, with every mass set to 25 u, melted the middle of the stack at 5000 K, held it at 3200 K for 4.5 ps, cooled it to 1400 K in 9 ps and then to 100 K, and relaxed it. r²SCAN at 500 eV (PAW, Γ point, dipole correction) then relaxed it for up to 12 steps, towards 0.12 eV/Å. Atoms tagged 0 stayed where the potentials put them, and those tagged 2 moved as one body. The undoped stacks' and crystalline oxides' values were calculated beforehand in the DFT code, with the same PAW files. A threshold shift is the vacuum step of a blank, which is the same stack with a layer of HfO₂, less this stack's. The blank's layer has as many cations as this one. What HSE06 adds to the blank is taken from a blank with eight. No cell was tested for whether bonds still join the silica to the hafnia.", "check_against_measurements": "At this dose the method failed its check. With La, Al and Y, mean shifts from the blank were 0.37 V off, where predicting no shift gives 0.29, though the three came out in the measured order. From the stack with no layer, which wasn't the check's zero, they were 0.20 V off. The measured values were interpolated or scaled from other doses, and the other elements and quantities are unchecked at this one. No measured shift was compared for Ge. No measured shift was compared for Lu.", "limits": "There is no silicon channel, gate metal or fixed charge, and the layer was put at the interface by hand. The potentials have no explicit long-range electrostatics. PET-MAD's energies favour large dipoles more than r²SCAN's do, so it probably exaggerates differences between layers. The slab's free faces can set its gap. The melt's height is fixed by an assumed volume for each oxide, which the added thickness mostly repeats.", "note": "This is one small glass. Its step scatters from glass to glass by 0.6 to 1.2 V, depending on the layer, so only the mean of many is a prediction. A state's shares are as the DFT code divides it among the atoms, and another division would give other shares.", "zero_of_the_shifts": "The blank only adds HfO₂ to HfO₂, which should shift nothing, yet its vacuum step lies 0.41 ± 0.05 V from that of the stack with no layer, for an unknown cause. So the zero of these shifts is unsure by about that much, and those from the blank were mostly more negative than the measured ones. This layer's mean shift is negative from the blank and positive from the stack with no layer, so the calculation doesn't show which way it moves a threshold.", "threshold_shift_of_all_cells_V": {"mean": -0.181, "standard_error": 0.082, "cells": 127, "mean_from_the_stack_with_no_layer": 0.219}, "r2SCAN": {"vacuum_step_hafnia_less_silica_eV": -1.954, "slab_gap_eV": 4.032, "highest_filled_state_shares": {"O": 0.89, "Si": 0.02, "Hf": 0.01, "Lu": 0.08, "Ge": 0.0}, "lowest_empty_state_shares": {"O": 0.54, "Si": 0.01, "Hf": 0.21, "Lu": 0.01, "Ge": 0.23}, "threshold_shift_V": 0.099, "largest_force_left_eV_per_angstrom": 0.1, "dopants": {"Ge": {"effective_coordination_number": 4.09, "oxygen_bond_angstrom": 1.765, "share_of_its_oxygens_on_Si": 0.39, "share_of_its_oxygens_on_Hf": 0.48}, "Lu": {"effective_coordination_number": 5.53, "oxygen_bond_angstrom": 2.205, "share_of_its_oxygens_on_Si": 0.59, "share_of_its_oxygens_on_Hf": 0.33}}, "Si_O_Si_bridges": 38, "oxygens_on_one_Si": 20, "O_O_bonds": 0}, "structure_from_the_learned_potentials": {"cell_angstrom": [10.5, 10.5, 31.0], "elements": "O O Si O O Si O Si Si O O O Si O O O O O O O O O O Si O O O O O Si Si O Si Si O O O O Si O O O O Si Si O Si Si Si O O Si Si O Si O O O Si O O O Si O Si O O Si O O O Si O O Hf O O O Hf O Hf O O O O O O Hf O O Hf O O O O O Hf O Hf O Hf O Hf O Hf Hf O Hf Hf Hf O Hf O O Hf O O Hf O Hf O Hf O O O O O O O O Hf Hf O Hf O O O O Hf O Hf O O O O O O Lu O O O O Ge Lu Ge O Lu O O Ge O O O O Ge Ge O Lu O O O Lu Lu O O Ge O", "tags": "101110010000011110111100011001100101111000100010100000101101001000011010121221211211122112111121122211222212222121212122112212211112111222211212111111111111111111111111111111111", "positions_angstrom": [[8.183, 1.438, 15.015], [4.267, 9.809, 9.043], [3.153, 0.96, 11.983], [8.785, 9.065, 13.549], [3.118, 2.216, 12.916], [1.011, 0.326, 6.996], [6.202, 9.382, 7.123], [10.181, 8.902, 14.243], [4.406, 6.244, 7.465], [1.91, 1.123, 5.895], [3.037, 5.492, 7.856], [6.726, 3.792, 5.435], [10.164, 8.204, 6.883], [1.057, 6.349, 10.255], [5.689, 0.658, 15.83], [0.756, 8.187, 13.117], [10.272, 4.065, 10.891], [7.624, 4.59, 7.853], [2.239, 8.943, 10.695], [4.18, 0.998, 18.007], [6.686, 0.615, 13.228], [2.734, 1.009, 10.415], [8.337, 10.475, 8.113], [10.288, 6.881, 9.425], [7.386, 8.302, 9.162], [2.012, 3.968, 9.627], [8.846, 10.035, 10.991], [5.408, 3.419, 7.717], [9.9, 5.67, 8.419], [2.102, 8.872, 12.332], [6.618, 1.345, 14.702], [10.489, 1.35, 7.702], [3.357, 1.663, 6.421], [1.24, 4.796, 10.775], [8.288, 2.269, 6.782], [9.698, 4.627, 13.386], [1.836, 4.953, 12.252], [4.392, 10.4, 12.033], [8.133, 8.638, 10.609], [9.252, 4.658, 5.931], [2.946, 2.609, 7.702], [0.332, 9.541, 6.27], [2.001, 10.458, 12.728], [2.288, 4.052, 8.031], [7.985, 3.82, 6.463], [8.599, 2.178, 9.417], [7.442, 2.443, 10.507], [4.647, 9.438, 7.502], [2.748, 10.102, 9.592], [0.233, 6.815, 6.248], [1.908, 10.267, 8.22], [6.268, 4.406, 8.706], [8.918, 1.454, 8.02], [4.84, 5.424, 6.099], [3.449, 7.814, 14.729], [10.433, 8.205, 8.497], [10.447, 2.124, 12.767], [6.546, 3.75, 10.14], [7.622, 9.087, 7.777], [9.196, 7.356, 10.606], [4.16, 0.255, 6.649], [5.475, 5.844, 8.673], [9.683, 3.477, 12.28], [4.175, 7.852, 7.255], [10.364, 5.351, 6.887], [8.543, 8.26, 6.724], [1.026, 4.237, 7.03], [5.833, 6.914, 16.3], [3.274, 8.069, 13.104], [4.233, 2.712, 5.505], [6.445, 1.168, 10.614], [5.255, 3.833, 6.12], [0.526, 5.924, 19.906], [6.761, 0.63, 25.504], [7.075, 2.089, 21.378], [6.764, 4.129, 25.514], [1.51, 0.628, 25.505], [0.16, 2.551, 15.753], [2.806, 9.37, 25.136], [0.459, 0.703, 21.872], [6.805, 6.056, 21.409], [9.531, 2.378, 23.745], [5.582, 0.578, 21.911], [2.727, 6.3, 14.9], [8.5, 5.477, 20.497], [9.203, 7.63, 25.557], [6.809, 5.876, 23.553], [4.283, 2.252, 16.44], [5.859, 4.025, 21.764], [6.806, 9.379, 23.547], [1.82, 5.858, 21.473], [8.18, 0.289, 21.119], [3.218, 9.251, 19.234], [5.636, 7.668, 21.939], [6.81, 2.386, 23.551], [2.55, 6.706, 17.678], [9.971, 4.122, 19.992], [1.558, 5.874, 23.553], [2.808, 2.373, 25.139], [6.762, 7.631, 25.506], [6.767, 9.37, 21.391], [0.516, 4.121, 21.864], [8.057, 9.376, 25.131], [4.278, 9.372, 23.745], [0.144, 0.627, 24.031], [8.058, 2.376, 25.135], [3.028, 5.305, 19.819], [8.058, 5.876, 25.138], [2.807, 5.871, 25.14], [0.143, 7.626, 24.032], [3.951, 7.624, 25.563], [4.418, 0.609, 20.009], [3.956, 4.122, 25.565], [0.638, 0.267, 18.047], [5.392, 7.624, 24.035], [0.408, 7.543, 21.94], [4.28, 5.874, 23.752], [9.959, 0.807, 19.894], [1.51, 7.623, 25.508], [0.147, 4.127, 24.035], [3.184, 3.95, 16.617], [1.684, 9.281, 21.381], [9.202, 0.624, 25.556], [9.529, 9.378, 23.74], [0.103, 9.282, 20.108], [3.95, 0.618, 25.558], [1.56, 2.383, 23.552], [6.115, 1.837, 19.718], [3.72, 2.625, 20.28], [2.877, 0.466, 21.335], [3.828, 7.184, 19.155], [5.397, 4.126, 24.039], [0.784, 2.412, 19.875], [1.955, 2.375, 21.501], [0.143, 10.413, 14.667], [4.283, 2.376, 23.752], [1.556, 9.374, 23.549], [9.206, 4.125, 25.559], [5.392, 0.624, 24.033], [3.091, 4.234, 22.046], [9.689, 7.406, 20.113], [1.513, 4.126, 25.513], [8.012, 7.818, 21.124], [9.53, 5.876, 23.749], [5.935, 9.728, 19.592], [8.174, 9.716, 16.814], [8.198, 2.744, 11.93], [0.781, 5.935, 13.7], [7.404, 7.153, 16.058], [5.947, 2.895, 14.714], [8.804, 2.691, 20.724], [5.006, 7.637, 15.098], [6.072, 10.363, 11.729], [9.702, 0.772, 16.587], [9.973, 4.015, 16.348], [8.374, 4.428, 15.754], [1.479, 1.667, 14.216], [8.671, 1.244, 18.409], [2.858, 7.593, 21.109], [4.293, 4.296, 20.675], [9.839, 4.062, 18.046], [2.777, 1.201, 15.813], [10.095, 7.892, 15.527], [6.218, 2.867, 17.288], [2.396, 5.481, 16.475], [8.706, 8.08, 16.689], [2.678, 8.859, 15.635], [2.499, 10.104, 17.324], [9.22, 7.489, 18.217], [5.256, 7.373, 17.737], [6.704, 8.764, 11.524], [8.928, 0.563, 12.89], [6.72, 0.63, 17.925], [5.356, 5.749, 20.038], [0.7, 5.22, 15.857], [6.743, 3.938, 16.012], [5.666, 5.3, 16.065]]}, "structure_after_r2SCAN": {"cell_angstrom": [10.5, 10.5, 31.0], "elements": "O O Si O O Si O Si Si O O O Si O O O O O O O O O O Si O O O O O Si Si O Si Si O O O O Si O O O O Si Si O Si Si Si O O Si Si O Si O O O Si O O O Si O Si O O Si O O O Si O O Hf O O O Hf O Hf O O O O O O Hf O O Hf O O O O O Hf O Hf O Hf O Hf O Hf Hf O Hf Hf Hf O Hf O O Hf O O Hf O Hf O Hf O O O O O O O O Hf Hf O Hf O O O O Hf O Hf O O O O O O Lu O O O O Ge Lu Ge O Lu O O Ge O O O O Ge Ge O Lu O O O Lu Lu O O Ge O", "tags": "101110010000011110111100011001100101111000100010100000101101001000011010121221211211122112111121122211222212222121212122112212211112111222211212111111111111111111111111111111111", "positions_angstrom": [[8.359, 1.145, 15.039], [4.267, 9.809, 9.043], [3.281, 0.82, 11.975], [8.958, 8.874, 13.405], [3.258, 2.05, 12.947], [1.011, 0.326, 6.996], [6.202, 9.382, 7.123], [10.345, 8.658, 14.094], [4.406, 6.244, 7.465], [1.91, 1.123, 5.895], [3.037, 5.492, 7.856], [6.726, 3.792, 5.435], [10.164, 8.204, 6.883], [1.066, 6.339, 10.235], [5.887, 0.303, 15.749], [0.936, 7.986, 12.993], [10.327, 4.041, 10.942], [7.624, 4.59, 7.853], [2.329, 8.834, 10.641], [4.481, 0.501, 17.936], [6.861, 0.47, 13.173], [2.737, 0.929, 10.454], [8.337, 10.475, 8.113], [10.288, 6.881, 9.425], [7.386, 8.302, 9.162], [2.022, 3.955, 9.619], [8.816, 9.999, 10.933], [5.408, 3.419, 7.717], [9.9, 5.67, 8.419], [2.292, 8.674, 12.273], [6.802, 1.085, 14.679], [10.489, 1.35, 7.702], [3.357, 1.663, 6.421], [1.278, 4.797, 10.77], [8.288, 2.269, 6.782], [9.892, 4.386, 13.502], [1.933, 4.946, 12.216], [4.524, 10.286, 11.967], [8.14, 8.569, 10.601], [9.252, 4.658, 5.931], [2.946, 2.609, 7.702], [0.332, 9.541, 6.27], [2.199, 10.247, 12.74], [2.288, 4.052, 8.031], [7.985, 3.82, 6.463], [8.599, 2.178, 9.417], [7.481, 2.45, 10.535], [4.647, 9.438, 7.502], [2.752, 10.058, 9.58], [0.233, 6.815, 6.248], [1.908, 10.267, 8.22], [6.268, 4.406, 8.706], [8.918, 1.454, 8.02], [4.84, 5.424, 6.099], [3.663, 7.466, 14.619], [10.433, 8.205, 8.497], [10.603, 1.953, 12.712], [6.582, 3.756, 10.148], [7.622, 9.087, 7.777], [9.195, 7.304, 10.598], [4.16, 0.255, 6.649], [5.475, 5.844, 8.673], [9.82, 3.329, 12.303], [4.175, 7.852, 7.255], [10.364, 5.351, 6.887], [8.543, 8.26, 6.724], [1.026, 4.237, 7.03], [6.075, 6.606, 16.199], [3.456, 7.821, 13.016], [4.233, 2.712, 5.505], [6.464, 1.186, 10.627], [5.255, 3.833, 6.12], [0.942, 5.355, 19.726], [7.214, 0.062, 25.349], [7.481, 1.538, 21.247], [7.218, 3.561, 25.359], [1.963, 0.059, 25.35], [0.348, 2.264, 15.676], [3.259, 8.802, 24.981], [0.868, 0.142, 21.704], [7.233, 5.516, 21.25], [9.985, 1.809, 23.59], [5.995, 0.021, 21.779], [2.949, 5.951, 14.828], [8.949, 4.949, 20.411], [9.656, 7.061, 25.402], [7.263, 5.308, 23.397], [4.487, 1.853, 16.427], [6.27, 3.48, 21.608], [7.259, 8.811, 23.392], [2.228, 5.314, 21.316], [8.572, -0.269, 20.987], [3.456, 8.804, 19.268], [6.063, 7.112, 21.784], [7.264, 1.818, 23.395], [2.916, 6.335, 17.62], [10.361, 3.568, 19.883], [2.011, 5.305, 23.397], [3.261, 1.805, 24.983], [7.215, 7.062, 25.351], [7.167, 8.82, 21.225], [0.948, 3.574, 21.728], [8.511, 8.808, 24.976], [4.731, 8.804, 23.59], [0.597, 0.059, 23.876], [8.512, 1.807, 24.98], [3.46, 4.798, 19.659], [8.512, 5.308, 24.982], [3.26, 5.303, 24.985], [0.596, 7.058, 23.876], [4.405, 7.055, 25.408], [4.777, 0.095, 19.933], [4.409, 3.554, 25.409], [0.909, -0.187, 17.932], [5.846, 7.056, 23.88], [0.83, 6.985, 21.76], [4.734, 5.306, 23.597], [10.322, 0.269, 19.778], [1.963, 7.055, 25.352], [0.6, 3.559, 23.88], [3.398, 3.57, 16.534], [2.118, 8.756, 21.174], [9.656, 0.056, 25.401], [9.983, 8.809, 23.584], [0.493, 8.73, 19.951], [4.404, 0.05, 25.403], [2.014, 1.815, 23.396], [6.481, 1.304, 19.618], [4.103, 2.114, 20.12], [3.295, -0.028, 21.31], [4.226, 6.708, 19.09], [5.85, 3.558, 23.884], [1.177, 1.88, 19.73], [2.358, 1.857, 21.352], [0.327, 10.125, 14.612], [4.736, 1.808, 23.596], [2.01, 8.806, 23.394], [9.659, 3.556, 25.403], [5.845, 0.056, 23.878], [3.52, 3.708, 21.888], [10.111, 6.855, 19.915], [1.967, 3.558, 25.358], [8.388, 7.282, 20.846], [9.984, 5.308, 23.593], [6.264, 9.205, 19.463], [8.501, 9.299, 16.707], [8.303, 2.672, 11.946], [0.908, 5.778, 13.787], [7.638, 6.812, 15.887], [6.104, 2.608, 14.746], [9.227, 2.143, 20.671], [5.22, 7.291, 14.995], [6.202, 10.298, 11.661], [9.962, 0.454, 16.532], [10.154, 3.719, 16.28], [8.528, 4.144, 15.783], [1.662, 1.4, 14.208], [8.948, 0.755, 18.369], [3.301, 7.036, 21.024], [4.717, 3.772, 20.513], [10.026, 3.539, 17.97], [2.957, 0.829, 15.812], [10.288, 7.508, 15.268], [6.415, 2.498, 17.298], [2.662, 5.123, 16.416], [8.986, 7.653, 16.545], [2.878, 8.481, 15.543], [2.786, 9.662, 17.265], [9.596, 6.975, 18.008], [5.578, 7.122, 17.646], [6.748, 8.66, 11.531], [9.08, 0.408, 12.845], [6.996, 0.17, 17.802], [5.791, 5.216, 19.864], [0.916, 4.937, 15.912], [6.906, 3.624, 16.059], [5.842, 4.991, 16.108]]}, "run_times": ["melt and quench of 2 cells with the learned potential PET-MAD, 64 runs (177 atoms): 4,263 to 6,006 s each on 4 vCPUs (AMD EPYC).", "r²SCAN relaxation, 127 runs (177 atoms): 154 to 1,325 s each on 16 vCPUs (AMD EPYC, Intel Xeon).", "HSE06 single point, 4 runs (177 atoms): 616 to 988 s each on 16 vCPUs (AMD EPYC, Intel Xeon).", "r²SCAN relaxation (177 atoms): 655 s on 16 vCPUs (Intel Xeon)."]}